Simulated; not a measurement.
{"formula": "Cs3KTl2H6", "space_group": "P-3m1", "property": "orbital make-up of the electronic states", "method": {"name": "r²SCAN+rVV10, with Löwdin's projections of the states", "program": "our DFT code", "known_error": "In our tests on 61 crystals, our DFT code and VASP agreed within 0.05 eV on a centre and 1 point on a share nine times in ten, but another choice of orbitals often changes a share by 10 to 60% of itself, and typically moves a centre by 0.1 eV, or by 0.3 for an early metal's d and 0.7 for a metal's p."}, "notes": ["Our DFT code projects the states on free atoms' orbitals, made orthogonal by Löwdin's method, and our own script averages over energy, so counts and shares are approximate.", "A shell's centre is the mean energy of the middle 80% of its filled states, over all its element's atoms, and its marks are the means around their 10% and 90% points. Its count includes its share of the bonds, so a formally empty shell has one too.", "The shares of the highest filled and the lowest empty state are means over any states that are degenerate with them. Those within 0.3 eV can differ, since a flatter band nearby can outweigh that state.", "The rest of the states lies in shells that aren't named, such as most elements' outer s, or in no orbital, as between the atoms. Most metals' empty p shells aren't projected on, so their neighbours' counts and shares take in part of that weight.", "The empty d shell of Cs isn't projected on, so the other atoms' shares take in part of that weight.", "These states are calculated without spin–orbit coupling, which would split Cs 5p and Tl 6p.", "The remaining notes are on the crystal's structure and ground state.", "The gap in r²SCAN+rVV10 is typically 20 to 30% too narrow, by our tests."], "values": {"filled_shells": {"Cs 5p": {"electrons_per_atom": 5.9, "centre_eV": -8.98, "lower_mark_eV": -9.2, "upper_mark_eV": -8.6}, "K 3p": {"electrons_per_atom": 6.0, "centre_eV": -14.14, "lower_mark_eV": -14.2, "upper_mark_eV": -14.1}, "Tl 6s": {"electrons_per_atom": 1.6, "centre_eV": -4.89, "lower_mark_eV": -6.7, "upper_mark_eV": -0.5}, "Tl 6p": {"electrons_per_atom": 1.9, "centre_eV": -1.62, "lower_mark_eV": -4.9, "upper_mark_eV": -0.5}, "H 1s": {"electrons_per_atom": 1.3, "centre_eV": -2.57, "lower_mark_eV": -6.9, "upper_mark_eV": -1.0}}, "shares_within_0.3_eV_of_the_valence_band_top_percent": {"Tl 6p": 33, "Tl 6s": 32, "H 1s": 28, "the rest": 7}, "shares_within_0.3_eV_of_the_conduction_band_bottom_percent": {"Tl 6p": 52, "H 1s": 10, "Tl 6s": 1, "the rest": 36}, "shares_of_the_highest_filled_state_percent": {"Tl 6s": 37, "Tl 6p": 29, "H 1s": 28, "the rest": 6}, "shares_of_the_lowest_empty_state_percent": {"Tl 6p": 53, "H 1s": 9, "the rest": 39}}, "structure": {"cell": {"a": 6.472, "c": 8.128}, "sites": [["Cs", "1a", 0, 0, 0], ["Cs", "2d", "1/3", "2/3", 0.3327], ["K", "1b", 0, 0, 0.5], ["Tl", "2d", "1/3", "2/3", 0.841], ["H", "6i", 0.1886, 0.8114, 0.6925]], "relaxed_in": "r²SCAN+rVV10", "starting_structure": "a calculated one from the Alexandria database"}, "ground_state": {"method": "r²SCAN+rVV10", "program": "our DFT code", "energy_above_hull_meV_per_atom": 0, "magnetic_order": "none"}, "notes_on_the_results": {"notes": ["Energies are from the valence-band top, and states are counted down to −12 eV, or −17 for Cs 5p, K 3p, Tl 6s and Tl 6p. A shell may have gaps between its marks, so its centre is a mean and needn't be a level. Weight in a distant band can pull a mark far out, and the centre too.", "The highest energy at which Cs 5p holds most of the states is −8.72 eV, and the next band begins 1.95 eV above that. The highest energy at which K 3p holds most of the states is −14.12 eV, and the next band begins 3.25 eV above that."]}, "run_times": {"this_property": ["Our DFT code, r²SCAN+rVV10 single point with density of states (12 atoms, 75 k-points, 700-point k-mesh for the density of states): 13 s on 16 vCPUs (Intel Xeon)."]}}